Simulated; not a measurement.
{"formula": "GdNbO4", "space_group": "C2/c", "property": "core-level binding energy in X-ray photoemission", "of": {"line": "Nb 3d5/2"}, "method": {"name": "HSE06 without the valence electrons' spin–orbit coupling, with a core electron taken out of one atom in a supercell of 72 atoms, and the valence electrons relaxed (ΔSCF)", "program": "dft", "known_error": "In our tests without moments, this calculation in HSE06 put 15 measured lines of elements past Ti too low by 0.4 to 2.8 eV, so only differences between one element's crystals should be set against measurements."}, "notes": ["The spins were started in the crystal's antiferromagnetic order.", "The hole leaves the supercell charged. The DFT code adds 0.42 eV for its periodic images, with the electrons' permittivity of 4.8 to 5.4 that it gives in PBEsol.", "Counted from the valence band's top, an energy tells as much of that top as of the atom's charge, and a spectrum that is counted from the Fermi level would lie higher.", "The energies are the calculation's own, with no measured line to set their scale. In the supercell, the DFT code's search for a lower state of the electrons was off. Satellites, vibrations and surfaces are left out.", "The remaining notes are on the crystal's structure and ground state.", "In a wide-gap oxide of Ti, V, Nb, Ta, Mo or W, the gap in r²SCAN is typically 0 to 15% below the measured edge of absorption, by our tests.", "r²SCAN can choose the wrong magnetic order, or give one to a crystal that really has none."], "structure": {"cell": {"a": 7.151, "b": 11.119, "c": 5.127, "beta": 131.61}, "sites": [["Gd", "4e", 0, 0.1286, 0.25], ["Nb", "4e", 0, 0.6071, 0.25], ["O", "8f", 0.1571, 0.2909, 0.6612], ["O", "8f", 0.2444, 0.4674, 0.1969]], "relaxed_in": "r²SCAN", "starting_structure": "a calculated one from the Materials Project"}, "values": {"binding_energy_from_the_valence_band_top_eV": 202.75, "counted_from": "the valence band's top"}, "ground_state": {"method": "r²SCAN", "program": "dft", "energy_above_hull_meV_per_atom": 0, "magnetic_order": "antiferromagnetic"}, "notes_on_the_results": {"notes": ["The same calculation in plain r²SCAN gives 204.55 eV. Part of that difference is the core's own, and alike in all of the element's crystals."]}, "run_times": {"this_property": ["HSE06 single point (12 atoms, 36 k-points, spin-polarised): 34 s on 16 vCPUs (AMD EPYC).", "PBEsol DFPT permittivity and Born charges with their ground state (12 atoms, 60 k-points, 72-point k-mesh for the field's response in a reduced basis, 192-point k-mesh for the sum of the electric susceptibility, spin-polarised): 99 s on 16 vCPUs (AMD EPYC).", "pydefect, image-charge correction: 1 s on 4 vCPUs (AMD EPYC).", "HSE06 ΔSCF core-level binding energy from a ground state and a core-hole run (72 atoms, 6 k-points, spin-polarised): 26 min on 32 vCPUs (AMD EPYC).", "r²SCAN single point (12 atoms, 36 k-points, spin-polarised): 8 s on 4 vCPUs (AMD EPYC).", "r²SCAN ΔSCF core-level binding energy from a ground state and a core-hole run (72 atoms, 6 k-points, spin-polarised): 2.4 min on 16 vCPUs (AMD EPYC).", "Together these used 15 vCPU-hours."]}}